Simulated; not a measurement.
{"formula": "EuHfO3Cl", "space_group": "C2/m", "property": "effective masses", "method": {"name": "r²SCAN without spin–orbit coupling or phonons, as the bare bands' conductivity masses, averaged over each edge's carriers at 300 K", "program": "The DFT code and BoltzTraP2 26.3.1"}, "notes": ["A carrier's mass is the harmonic mean over directions.", "The distance to the next band is the least at one k-point, among the states within 0.1 eV of the edge.", "A density-of-states mass is that of one band with both spins which would hold as many carriers.", "Spin–orbit coupling on its heavy atoms can change the masses markedly.", "The moments are held in their order, which a real crystal may have lost at 300 K. Another order, even of nearly the same energy, can halve or double a heavy mass.", "Coordinates of k are in the reciprocal axes of the conventional cell.", "The remaining notes are on the crystal's structure and ground state.", "r²SCAN puts Eu's filled 4f levels too high, which narrows the gap of a compound of divalent Eu or closes it, and its volume can be 5% too small. It also binds trivalent Eu too weakly, by about 0.6 eV for each Eu atom beyond its usual error, in our test against measurement.", "Beside the open 4f shell of trivalent Ce, Eu or Yb, the gap in r²SCAN usually opens at the 4f levels, and was 4 to 8 times too narrow in our tests on five oxides.", "r²SCAN can choose the wrong magnetic order, or give one to a crystal that really has none."], "caution": "Some of these results are doubtful; see the notes after them.", "values": {"electron_mass_mₑ": 7.8, "electron_masses_by_direction_mₑ": {"along b": 3.6, "at 13° from a": 14, "at 13° from the normal to the ab plane": 28}, "electron_density_of_states_mass_mₑ": 4.9, "effective_density_of_conduction_states_at_300_K_per_cm3": 2.8e+20, "conduction_bottom_at": "Γ", "distance_to_the_next_conduction_band_of_its_spin_eV": 0.03, "distance_to_the_conduction_bottom_of_the_other_spin_eV": 3.89, "hole_mass_mₑ": 4.8, "hole_masses_by_direction_mₑ": {"along b": 3.3, "at 19° from the normal to the ab plane": 4.4, "at 19° from a": 11}, "hole_density_of_states_mass_mₑ": 5.8, "effective_density_of_valence_states_at_300_K_per_cm3": 3.5e+20, "valence_top_at": "near k = (0.01, 0.15, 0.46)", "distance_to_the_next_valence_band_of_its_spin_eV": 0.0, "distance_to_the_valence_top_of_the_other_spin_eV": 0.53}, "structure": {"cell": {"a": 10.429, "b": 4.001, "c": 10.18, "beta": 108.22}, "sites": [["Eu", "4i", 0.2233, 0, 0.1965], ["Hf", "4i", 0.3833, 0, 0.5729], ["O", "4i", 0.1718, 0, 0.4313], ["O", "4i", 0.3483, 0, 0.7574], ["O", "4i", 0.4161, 0, 0.3749], ["Cl", "4i", 0.1134, 0, 0.8997]], "relaxed_in": "r²SCAN", "starting_structure": "a calculated one, made by putting other elements into a structure from the Materials Project or the Crystallography Open Database and relaxing it with the learned potential PET-OMat"}, "ground_state": {"method": "r²SCAN", "program": "dft", "energy_above_hull_meV_per_atom": 30, "magnetic_order": "ferromagnetic", "kind_of_order_is_decided_in_this_method": false}, "notes_on_the_results": {"notes": ["HSE06 puts the valence top at Γ, so the holes' masses may differ from these.", "The gap of these bands, 0.41 eV, is well under HSE06's, 3.14, so their edges may be other states than the real ones, or have other shapes.", "The remaining notes are on the crystal's structure and ground state.", "Its Eu has a moment of about 6 μB, which marks it as trivalent, or nearly so. The real trivalent ion has no moment in its ground state, since its orbital moment, which is left out here, cancels its spin. r²SCAN also puts its one empty majority-spin 4f level at or just above the Fermi level, which closes any real gap or makes it far too narrow.", "The magnetic order is undecided, since the lowest states are too close to rank with confidence.", "The gap depends on the order: in r²SCAN and on the same k-points, another state, with opposed spins and no net moment, has a gap that is 0.08 eV wider."], "on_the_method": {"known_error": "We have no test on magnets or on bands as narrow as its electrons' and holes', whose masses depend strongly on the functional, and whose real carriers often hop as small polarons."}}, "run_times": {"this_property": ["r²SCAN single point with band energies, 6 runs (12 atoms, 200 k-points, spin-polarised): from 24 s (bands at 1 k-point) to 47 s (bands at 320 k-points) on 16 vCPUs (Intel Xeon), summing to 3.4 min.", "BoltzTraP2, band interpolation and Boltzmann transport (12 atoms, 9 bands, 580 irreducible k-points): 10 s on 4 vCPUs (AMD EPYC).", "Together these used 54 vCPU-minutes."]}}